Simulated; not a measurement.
{"title": "Next cycle's ligand exchange, on α-cristobalite SiO₂(101) with 4.9 single silanols per nm²: first AlMe₃ monomer binds at O–H and loses Me as CH₄; then H₂O replaces the grafted group's Me with OH, releasing CH₄ (twice); and in this step SiH(NMe₂)₃ binds at the grafted group's O–H and loses NMe₂ as HNMe₂", "sort": "next cycle's ligand exchange", "process": "Steps of this sort occur in a precursor's half-cycle of atomic layer deposition. These molecules and this surface are one of many combinations that were calculated for comparison, and need not be a working process.", "equation": "Al–O–H* + SiH(NMe₂)₃ → Al–O–SiH(NMe₂)₂* + HNMe₂", "notation": "A star marks what is bound to the surface. The atoms before a grafted atom count the surface's hydrogens that its ligands have taken, and it may be bonded to more. Me is methyl and NMe₂ is dimethylamido.", "surface": "α-cristobalite SiO₂(101) with 4.9 single silanols per nm², carrying the product of O–H* + AlMe₃ → O–AlMe₂* + CH₄, and then of O–AlMe₂* + H₂O → O–AlMe(OH)* + CH₄, and then of O–AlMe(OH)* + H₂O → O–Al(OH)₂* + CH₄. Its Al atom is bonded to one O and one OH of the face's own", "molecules": ["AlMe₃, trimethylaluminium (TMA)", "H₂O, water", "SiH(NMe₂)₃, tris(dimethylamino)silane (3DMAS)", "HNMe₂, dimethylamine"], "series": [{"series": "on α-cristobalite SiO₂(101) with 4.9 single silanols per nm²: first AlMe₃ monomer binds at O–H and loses Me as CH₄; then H₂O replaces the grafted group's Me with OH, releasing CH₄ (twice); and in this step a precursor of Si binds at the grafted group's O–H and loses NMe₂ as HNMe₂", "what_changes": "the rest of the precursor", "here": "SiH(NMe₂)₃"}, {"series": "on α-cristobalite SiO₂(101) with 4.9 single silanols per nm², at a grafted M–OH: SiH(NMe₂)₃ binds at O–H and loses NMe₂ as HNMe₂", "what_changes": "the hydroxide or amide that is grafted beneath", "here": "Al(OH)₂"}], "method": {"slab": "The slab was cut from the bulk crystal, with two sheets of tetrahedra. Its lowest layers are held at the bulk's places, and their cut bonds are capped with H. Its top was annealed with the learned potential PET-MAD-S 1.6, and r²SCAN+rVV10 then chose among several forms. The cell has r²SCAN+rVV10's own lattice constants. For this record DFT relaxed all but the 40 held atoms of the slab's 116 (AlSi₃₂H₁₇O₆₆), in a periodic cell of 12.86 by 12.86 Å at 99° (1.63 nm²) that is 27.5 Å high. Any DFT that went into making the slab beforehand, as for its lattice constants, was done in our DFT code, another plane-wave PAW code.", "dft": "Plane-wave PAW DFT in VASP 6.6.1, with a cutoff of 500 eV, the Γ point alone, Gaussian smearing of 0.01 eV and a dipole correction. Each gas is one molecule in a box, at the same cutoff. The PAW datasets are VASP's Al, C_GW_new, H_GW, N_GW_new, O_GW_new and Si, whose projectors are applied in real space on slabs. Structures were converged on r²SCAN+rVV10's own forces, to 0.03 eV/Å unless a doubt says otherwise, by our optimiser, in which a learned potential only chooses the next point. Each energy is then a single point from a fresh start, with its total moment held at a whole number. Where a closed shell on a slab had orbitals that polarise easily, or a narrow gap, a start with opposed moments was tried too, and a triplet if that won, if the gap was narrow or, in r²SCAN+rVV10, if one atom had filled and empty levels close together. A molecule with a small gap was tried at other total moments. Other methods began from r²SCAN+rVV10's moments, and on a slab kept an open shell's total. The lowest state is given, and that search can miss a lower one. The values in HSE06-D3(BJ), rev-vdW-DF2 and RPBE are such single points on r²SCAN+rVV10's structures, and not those methods' own minima or saddles. RPBE has no dispersion term, so can put a state that dispersion binds, as it does a large adsorbed molecule, far too high. Short launches in RPBE start each run, seed its spins, and print the charges of r²SCAN+rVV10's orbitals, which they then hold still. Their energies and forces, of which VASP can warn, aren't used.", "search": "Paths were searched with the potential PET-MAD (PET-MAD-S 1.6, learned from r²SCAN without spin), with D3(BJ) added. From 10 choices of reacting atoms it relaxed 224 poses with the bonds half made, tried to climb from 39 of them to saddles, and drove the bonds from 20 other starts, and found 32 paths, repeats included. The choices were of these sorts: at an OH bonded to one Al, with that group's own hydrogen; at an OH bonded to one Al, whose proton is passed on by an OH bonded to one Si; at an OH bonded to one Al, whose proton is passed on by an OH bonded to one Al and one Si; at an OH bonded to one Al, whose proton is passed on by an OH bonded to one Al. A second learned potential made 189 further searches for saddles and relaxed 200 poses of the adsorbed gas. The path that is given began as the second potential's proposal. 6 of the lowest paths were then tried in DFT. The record gives one that runs downhill from the gas if there is one, and otherwise the lowest, preferring those without side reactions. Each saddle has a negative curvature in DFT, and was followed down on both sides. A lower path, or another reaction altogether, may exist. Any barrier between the gas and the path's start wasn't searched for in DFT.", "zero_point_terms": "They are harmonic, from the vibrations of 19 atoms at and around the reacting bonds, with all the others held. Each is for r²SCAN+rVV10's own states, and needn't suit a method whose value is between others. None is given for a value whose free molecule isn't wholly among those atoms. DFT's are from central differences of 0.03 Å, which soften the turning of an X–H, so that a free H₂'s or HF's reads up to about 200i cm⁻¹. "}, "known_errors": ["This sort of step missed our check against measurements. Against 4 measured apparent activation energies, of silanes with silica's OH and of water with Al–CH₃, with zero-point terms added, r²SCAN+rVV10 was off by 0.27 eV on average (31% of their mean size), and too low in 2. On the same structures the error was 0.26 eV (30%) in HSE06-D3(BJ), 0.28 eV (33%) in rev-vdW-DF2, 0.48 eV (56%) in RPBE. Of 5 differences over 0.3 eV between those cases, r²SCAN+rVV10 had the right sign in 3, and was off by 0.45 eV (55%) on average. One reference was measured in supercritical CO₂, and one is our slope through two measured rates. No barrier of a metal precursor, or on a nitride, was checked. As a rough test of energies, one molecule's ligand exchanges in r²SCAN+rVV10 released this share of a whole cycle's measured heat, which includes the film's condensation: 72% for Al₂O₃. These checks, and any counts of repeated searches, are from calculations in our DFT code, another code. On our DFT code's structures for 81 cases, VASP's barriers and energies differed from that code's by a mean 0.016 eV in r²SCAN+rVV10 (1.4% of their mean size), by 0.009 eV or less in HSE06-D3(BJ) and RPBE (under 1%), and by 0.031 eV in rev-vdW-DF2 (3%). In the 38 quickest of 64 cases that were repeated whole, r²SCAN+rVV10's values differed by a median 0.013 eV (1%). But three of those searches ended with another path or site, and had values up to fourfold, or 1.5 eV, apart.", "In 97 random steps of this kind, searched with one potential, a second search with twice the tries found a path more than 0.1 eV lower, or one with no barrier, in 16, where barriers averaged 0.9 eV. Three slower ones hadn't ended, and neither search can find a mechanism that wasn't among its routes.", "In our DFT code, a finer k-mesh moved barriers and reaction energies by under 0.01 eV on average (under 1%), and by 0.17 eV at most.", "Energies are electronic ones, extrapolated to no smearing, with no zero-point, thermal or entropy terms and no spin–orbit coupling. They hold for this slab and coverage, and the slab's size wasn't varied for this case."], "doubts": ["Some of these results are doubtful; see the notes after them."], "reacting_bonds": {"site_and_mechanism": "at an OH bonded to one Al, whose proton is passed on by an OH bonded to one Si", "bonds_to_form": ["H107–N120", "Si117–O111", "H113–O104"], "bonds_to_break": ["O104–H107", "O111–H113"], "bonds_free_to_break_or_stay": ["Si117–N120"]}, "outcome": "One saddle was found on the path.", "values": [{"quantity": "barrier, for a part of the step", "definition": "The energy of the saddle less that of the adsorbed complex. The path itself starts 0.39 eV above the latter, and no barrier between those two was calculated.", "eV": {"r²SCAN+rVV10": 0.81, "HSE06-D3(BJ)": 0.91, "rev-vdW-DF2": 0.83, "RPBE": 0.77}, "agreement": "The slab's 3 methods with dispersion span 0.10 eV, or 12% of r²SCAN+rVV10's value.", "zero_point_term_to_add_eV": {"r²SCAN+rVV10": 0.01}}, {"quantity": "saddle's energy from the gas, for a part of the step", "definition": "The energy of the saddle less that of the reactants apart. It's negative where the saddle lies below the gas's level.", "eV": {"r²SCAN+rVV10": -0.3, "HSE06-D3(BJ)": -0.21, "rev-vdW-DF2": -0.23, "RPBE": 0.91}, "agreement": "The slab's 3 methods with dispersion agree on the sign, and span 0.09 eV, or 30% of r²SCAN+rVV10's value. RPBE, without dispersion, has the opposite sign to r²SCAN+rVV10."}, {"quantity": "reverse barrier, for a part of the step", "definition": "The energy of the saddle less that of the path's end.", "eV": {"r²SCAN+rVV10": 1.12, "HSE06-D3(BJ)": 1.15, "rev-vdW-DF2": 1.0, "RPBE": 1.04}, "agreement": "The slab's 3 methods with dispersion span 0.15 eV, or 13% of r²SCAN+rVV10's value.", "zero_point_term_to_add_eV": {"r²SCAN+rVV10": -0.04}}, {"quantity": "largest rise", "definition": "Each method's own largest rise from one state to a later one, between the reactants and the products, among the states that it calculated. In r²SCAN+rVV10 it's from the adsorbed complex to the saddle.", "eV": {"r²SCAN+rVV10": 0.81, "HSE06-D3(BJ)": 0.91, "rev-vdW-DF2": 0.83, "RPBE": 0.91}, "agreement": "The slab's 3 methods with dispersion span 0.10 eV, or 12% of r²SCAN+rVV10's value.", "zero_point_term_to_add_eV": {"r²SCAN+rVV10": 0.01}}, {"quantity": "adsorption energy", "definition": "The energy of the adsorbed complex less that of the reactants apart. It's negative where the gas binds, before it reacts. Only places near the reacting sites were searched.", "eV": {"r²SCAN+rVV10": -1.1, "HSE06-D3(BJ)": -1.12, "rev-vdW-DF2": -1.07, "RPBE": 0.15}, "agreement": "The slab's 3 methods with dispersion agree on the sign, and span 0.05 eV, or 5% of r²SCAN+rVV10's value. RPBE, without dispersion, has the opposite sign to r²SCAN+rVV10."}, {"quantity": "reaction energy", "definition": "The energy of the products apart less that of the reactants apart. It's negative where the step releases energy. The surface after was relaxed from this path's end, and may not be in its lowest form.", "eV": {"r²SCAN+rVV10": -0.94, "HSE06-D3(BJ)": -0.95, "rev-vdW-DF2": -0.83, "RPBE": -0.55}, "agreement": "The slab's 3 methods with dispersion agree on the sign, and span 0.12 eV, or 13% of r²SCAN+rVV10's value. RPBE, without dispersion, has the same sign as r²SCAN+rVV10."}, {"quantity": "reaction energy to the lowest product found", "definition": "The same equation's energy, to the lowest product of a separate search over sites and conformers, which a learned potential proposed and DFT relaxed. No path to that product was calculated. This case's series take this value. Its route or site, before it relaxed: at an OH bonded to one Al, with that group's own hydrogen. In it O114 is bonded to Si117 and Al110; Si117 is bonded to H118, O114, N129 and N138.", "eV": {"r²SCAN+rVV10": -1.49, "HSE06-D3(BJ)": -1.48, "rev-vdW-DF2": -1.42, "RPBE": -0.7}, "agreement": "The slab's 3 methods with dispersion agree on the sign, and span 0.07 eV, or 5% of r²SCAN+rVV10's value. RPBE, without dispersion, has the same sign as r²SCAN+rVV10."}, {"quantity": "reaction energy before anything leaves", "definition": "The energy of the path's end less that of the reactants apart.", "eV": {"r²SCAN+rVV10": -1.41, "HSE06-D3(BJ)": -1.36, "rev-vdW-DF2": -1.24, "RPBE": -0.13}, "agreement": "The slab's 3 methods with dispersion agree on the sign, and span 0.17 eV, or 12% of r²SCAN+rVV10's value. RPBE, without dispersion, has the same sign as r²SCAN+rVV10."}, {"quantity": "desorption energy of what leaves", "definition": "The energy of the products apart less that of the path's end. It includes the surface's relaxation afterwards, and no barrier to it was searched for.", "eV": {"r²SCAN+rVV10": 0.48, "HSE06-D3(BJ)": 0.41, "rev-vdW-DF2": 0.41, "RPBE": -0.42}, "agreement": "The slab's 3 methods with dispersion agree on the sign, and span 0.07 eV, or 15% of r²SCAN+rVV10's value. RPBE, without dispersion, has the opposite sign to r²SCAN+rVV10.", "zero_point_term_to_add_eV": {"r²SCAN+rVV10": -0.04}}], "notes": ["Where two minima follow each other on the path, the saddle between them wasn't located. They can differ in conformation or in bonding.", "No rate is given, since the barrier or the vibrations that were calculated don't support one.", "HSE06-D3(BJ)'s exact exchange is on VASP's coarser grid (PRECFOCK = Fast). "], "states": {"about": "All of these are r²SCAN+rVV10's, unless a key names another method. An atom's number is its place in the cell, and a bonded neighbour is any atom within about 1.3 times the sum of the covalent radii, which at a saddle can be a mere contact. Energies count from the surface before the step, with any arriving gas far away. An imaginary wavenumber is from DFT's curvature along a direction that the optimiser's model gave, so its size is roughly a lower limit. Stiff vibrations are the harmonic ones above 1300 cm⁻¹, of the atoms around the reacting bonds alone. A slab's gap and edges are those of the whole thin slab at its k-points, surface states and underside included, so they aren't the material's own. Where a molecule has no bound empty level, its LUMO is a state of its box. The dipole is the whole cell's, and is positive where its positive end is on top. Bader's charges are from VASP's smooth valence density, in basins that critic2 found, and in tests lay up to 0.23 e from those of our DFT code (about 6% of Si's, and 10% of H's). ", "in_order": [{"state": "the surface before the step", "is": "a minimum", "lengths_Å": {"H113–O104": 3.26, "O104–H107": 0.99, "O111–H113": 0.96}, "stiff_vibrations_per_cm": [3240, 3880], "bonded_neighbours_Å": {"O104": "H107 0.99, Si82 1.61", "H107": "O104 0.99", "O111": "H113 0.96, Al110 1.73", "H113": "O111 0.96"}, "bader_charges_e": {"O104": -1.54, "H107": 0.73, "O111": -1.46, "H113": 0.66}, "gap_eV": {"r²SCAN+rVV10": 6.17, "HSE06-D3(BJ)": 7.22}, "band_edges_from_the_vacuum_eV": {"r²SCAN+rVV10": {"highest_filled": -7.56, "lowest_empty": -1.39}, "HSE06-D3(BJ)": {"highest_filled": -8.48, "lowest_empty": -1.26}}, "dipole_e_Å": 0.16}, {"state": "the arriving gas", "is": "a molecule of SiC₆H₁₉N₃", "lengths_Å": {"Si117–N120": 1.71}, "bonded_neighbours_Å": {"Si117": "H118 1.49, N120 1.71, N138 1.72, N129 1.72", "N120": "C121 1.45, C119 1.45, Si117 1.71"}, "bader_charges_e": {"Si117": 2.98, "N120": -1.55}, "homo_lumo_gap_eV": {"r²SCAN+rVV10": 4.68, "HSE06-D3(BJ)": 5.06}}, {"state": "the adsorbed complex", "is": "a minimum off the path, the lowest that was found with the gas whole, which may lie at another site", "energy_eV": -1.1, "lengths_Å": {"Si117–N120": 1.71, "N138–H115": 1.69, "N129–H116": 1.87}, "bonded_neighbours_Å": {"H115": "O97 1.01", "H116": "O114 0.98", "Si117": "H118 1.48, N120 1.71, N129 1.74, N138 1.75", "N120": "C121 1.45, C119 1.45, Si117 1.71", "N129": "C130 1.46, C128 1.47, Si117 1.74", "N138": "C139 1.46, C137 1.47, Si117 1.75"}, "bader_charges_e": {"H115": 0.66, "H116": 0.69, "Si117": 2.97, "N120": -1.56, "N129": -1.52, "N138": -1.54, "sum over the atoms from the gas": 0.12}, "gap_eV": {"r²SCAN+rVV10": 4.01, "HSE06-D3(BJ)": 4.79}, "dipole_e_Å": 0.44}, {"state": "the path's start", "is": "a minimum", "energy_eV": -0.71, "lengths_Å": {"H107–N120": 1.65, "Si117–O111": 3.73, "H113–O104": 3.27, "O104–H107": 1.02, "O111–H113": 0.96, "Si117–N120": 1.76}}, {"state": "intermediate 1", "is": "a minimum", "energy_eV": -0.4, "lengths_Å": {"H107–N120": 1.06, "Si117–O111": 2.13, "H113–O104": 1.63, "O104–H107": 1.6, "O111–H113": 1.01, "Si117–N120": 1.9}}, {"state": "the saddle", "is": "a saddle", "energy_eV": -0.3, "lengths_Å": {"H107–N120": 1.03, "Si117–O111": 1.85, "H113–O104": 1.16, "O104–H107": 1.8, "O111–H113": 1.27, "Si117–N120": 1.96}, "angles_deg": {"O104–H107–N120": 158, "Si117–N120–H107": 107, "H113–O111–Si117": 122, "N120–Si117–O111": 82, "H107–O104–H113": 69, "O111–H113–O104": 169}, "imaginary_wavenumber_per_cm": 353, "bonded_neighbours_Å": {"O104": "H113 1.16, Si82 1.60", "H107": "N120 1.03", "O111": "Al110 1.73, Si117 1.85", "H113": "O104 1.16", "Si117": "H118 1.50, N129 1.73, N138 1.79, N120 1.96, O111 1.85", "N120": "H107 1.03, C121 1.48, C119 1.48, Si117 1.96"}, "bader_charges_e": {"O104": -1.52, "H107": 0.53, "O111": -1.56, "H113": 0.66, "Si117": 3.0, "N120": -1.36}, "gap_eV": {"r²SCAN+rVV10": 3.51, "HSE06-D3(BJ)": 4.3}, "dipole_e_Å": 0.36}, {"state": "the path's end", "is": "a minimum", "energy_eV": -1.41, "lengths_Å": {"H107–N120": 1.02, "Si117–O111": 1.64, "H113–O104": 0.98, "O104–H107": 2.66, "O111–H113": 1.9, "Si117–N120": 4.43}, "bonded_neighbours_Å": {"O104": "H113 0.98, Si82 1.62", "H107": "N120 1.02", "O111": "Si117 1.64, Al110 1.72", "H113": "O104 0.98", "Si117": "H118 1.49, O111 1.64, N138 1.70, N129 1.71", "N120": "H107 1.02, C121 1.45, C119 1.45"}, "bader_charges_e": {"O104": -1.49, "H107": 0.43, "O111": -1.62, "H113": 0.68, "Si117": 3.0, "N120": -1.16}, "gap_eV": {"r²SCAN+rVV10": 3.77, "HSE06-D3(BJ)": 4.66}, "dipole_e_Å": -0.02}, {"state": "the surface after the step", "is": "a minimum", "lengths_Å": {"Si117–O111": 1.64, "H113–O104": 0.98, "O111–H113": 1.93}, "stiff_vibrations_per_cm": [2162, 3463], "bonded_neighbours_Å": {"O104": "H113 0.98, Si82 1.62", "O111": "Si117 1.64, Al110 1.71", "H113": "O104 0.98", "Si117": "H118 1.49, O111 1.64, N138 1.71, N129 1.71"}, "bader_charges_e": {"O104": -1.49, "O111": -1.63, "H113": 0.68, "Si117": 3.01}, "gap_eV": {"r²SCAN+rVV10": 3.75, "HSE06-D3(BJ)": 4.58}, "band_edges_from_the_vacuum_eV": {"r²SCAN+rVV10": {"highest_filled": -5.19, "lowest_empty": -1.44}, "HSE06-D3(BJ)": {"highest_filled": -5.87, "lowest_empty": -1.29}}, "dipole_e_Å": 0.11}, {"state": "the leaving gas", "is": "a molecule of C₂H₇N", "lengths_Å": {"H107–N120": 1.01}, "bonded_neighbours_Å": {"H107": "N120 1.01", "N120": "H107 1.01, C121 1.45, C119 1.45"}, "bader_charges_e": {"H107": 0.39, "N120": -1.14}, "homo_lumo_gap_eV": {"r²SCAN+rVV10": 5.13, "HSE06-D3(BJ)": 5.61}}]}, "structures": {"about": "Positions in Å of the reacting groups and the atoms that hold them, with the vacuum along +z. The slab is periodic in its plane, so two bonded atoms may be printed a cell apart. The minima and saddles are r²SCAN+rVV10's.", "the path's start": "Si82 3.32 2.79 12.77; O104 3.05 2.13 14.22; H107 3.28 2.74 15.01; Al110 5.05 -1.56 14.99; O111 4.94 -0.58 16.37; H113 4.30 0.12 16.48; Si117 4.34 2.92 17.52; H118 3.50 1.69 17.67; C119 2.04 3.96 16.56; N120 3.47 3.80 16.26; C121 4.03 5.07 15.79; H122 1.87 4.70 17.36; H123 1.60 3.01 16.87; H124 1.51 4.32 15.67; H125 5.10 4.96 15.58; H126 3.91 5.86 16.55; H127 3.52 5.39 14.88; C128 6.34 2.55 15.59; N129 5.94 2.74 16.98; C130 6.98 2.29 17.90; H131 5.54 2.81 14.91; H132 6.61 1.50 15.41; H133 7.21 3.17 15.35; H134 7.20 1.23 17.75; H135 6.66 2.44 18.93; H136 7.90 2.86 17.74; C137 5.17 4.77 19.40; N138 4.34 3.63 19.07; C139 3.47 3.22 20.15; H140 5.82 5.02 18.56; H141 5.80 4.56 20.27; H142 4.56 5.65 19.64; H143 2.77 4.02 20.43; H144 2.88 2.34 19.86; H145 4.05 2.95 21.04", "the saddle": "Si82 3.33 2.70 12.80; O104 3.07 1.99 14.21; H107 3.25 2.42 15.95; Al110 4.85 -1.04 14.96; O111 4.47 0.54 15.55; H113 3.78 1.24 14.75; Si117 4.89 1.11 17.26; H118 4.63 -0.32 17.63; C119 2.12 1.54 17.37; N120 3.34 2.28 16.97; C121 3.38 3.61 17.59; H122 2.18 1.33 18.44; H123 2.06 0.61 16.81; H124 1.23 2.15 17.17; H125 4.31 4.11 17.31; H126 3.34 3.51 18.67; H127 2.53 4.20 17.24; C128 6.52 2.53 15.44; N129 6.33 1.93 16.75; C130 7.58 1.85 17.47; H131 5.57 2.67 14.92; H132 7.17 1.92 14.79; H133 7.00 3.51 15.54; H134 8.33 1.31 16.87; H135 7.45 1.31 18.41; H136 8.00 2.84 17.69; C137 5.57 2.67 19.62; N138 5.00 1.48 19.01; C139 4.59 0.55 20.03; H140 5.90 3.37 18.86; H141 6.43 2.42 20.25; H142 4.84 3.18 20.27; H143 3.80 0.97 20.68; H144 4.21 -0.37 19.58; H145 5.43 0.28 20.69", "the path's end": "Si82 3.35 2.72 12.80; O104 3.07 2.03 14.24; H107 3.96 3.91 15.91; Al110 4.94 -1.34 14.88; O111 4.82 0.21 15.62; H113 3.69 1.40 14.66; Si117 5.42 0.84 17.02; H118 6.50 -0.09 17.46; C119 2.04 4.57 16.00; N120 3.46 4.74 16.23; C121 3.97 5.91 15.55; H122 1.49 5.40 16.45; H123 1.69 3.64 16.45; H124 1.78 4.55 14.92; H125 5.06 5.95 15.63; H126 3.56 6.81 16.03; H127 3.70 5.94 14.48; C128 6.57 2.74 15.38; N129 5.92 2.43 16.63; C130 6.32 3.35 17.69; H131 6.21 2.09 14.58; H132 7.67 2.64 15.44; H133 6.36 3.77 15.07; H134 7.42 3.36 17.82; H135 5.87 3.06 18.64; H136 5.99 4.37 17.46; C137 3.27 1.90 18.43; N138 4.33 0.91 18.32; C139 4.11 -0.24 19.17; H140 3.51 2.78 17.82; H141 3.16 2.23 19.47; H142 2.30 1.50 18.10; H143 3.17 -0.76 18.92; H144 4.93 -0.95 19.07; H145 4.05 0.06 20.23"}, "notes_on_the_results": {"doubts": ["O104–H107 parted between the path's start and intermediate 1, where no saddle was located, so the saddles given are those of other parts of the step.", "The prepared hydroxide is metastable. "]}, "run_times": ["search for the lowest product with the learned potential PET-MAD and D3(BJ), 4 runs (121 to 145 atoms): 518 to 932 s each on 16 vCPUs (AMD EPYC).", "first guesses at the step's saddles with the learned potential PET-MAD and D3(BJ), 4 runs (121 to 145 atoms): 434 to 588 s each on 16 vCPUs (AMD EPYC, Intel Xeon).", "relaxations with a learned potential, and not DFT, 5 runs (116 to 145 atoms): 41 to 61 s each on one shared H100.", "checks of the proposed structures with the learned potential PET-MAD and D3(BJ), 5 runs (121 to 145 atoms): 47 to 597 s each on 8 vCPUs (AMD EPYC, Intel Xeon).", "r²SCAN+rVV10 relaxation in VASP, with the learned potential PET-MAD choosing the steps (112 atoms): 765 s on 16 vCPUs (AMD EPYC).", "r²SCAN+rVV10 single point in VASP, after a rough start in RPBE, 29 runs (112 to 145 atoms): 222 to 1,022 s each on 32 vCPUs (AMD EPYC, Intel Xeon).", "r²SCAN+rVV10 relaxation of a molecule in VASP, with the learned potential PET-MAD choosing the steps, 5 runs (3 to 29 atoms): 92 to 1,168 s each on 8 vCPUs (AMD EPYC, Intel Xeon).", "r²SCAN+rVV10 single point of a molecule in VASP, after a rough start in RPBE, 5 runs (3 to 29 atoms): 86 to 243 s each on 8 vCPUs (AMD EPYC, Intel Xeon).", "r²SCAN+rVV10 relaxation in VASP, with the learned potential PET-MAD choosing the steps, 24 runs (116 to 145 atoms): 248 to 5,120 s each on 32 vCPUs (AMD EPYC, Intel Xeon).", "search for the step's paths with the learned potential PET-MAD and D3(BJ) (145 atoms): 8,587 s on 16 vCPUs (AMD EPYC).", "searches for saddles and their ends with a learned potential, and not DFT, 3 runs (145 atoms): 38 to 204 s each on one shared H100.", "turning groups about their bonds, with no energies: 5 s on 4 vCPUs (AMD EPYC).", "r²SCAN+rVV10 search for saddles and their ends in VASP, with the learned potential PET-MAD choosing the steps (145 atoms): 12,398 s on 32 vCPUs (AMD EPYC).", "rev-vdW-DF2 single point in VASP, after a rough start in RPBE, 6 runs (116 to 145 atoms): 227 to 375 s each on 16 vCPUs (AMD EPYC).", "RPBE single point in VASP, after a rough start in RPBE, 6 runs (116 to 145 atoms): 193 to 258 s each on 16 vCPUs (AMD EPYC, Intel Xeon).", "HSE06-D3(BJ) single point in VASP, after a rough start in RPBE, 6 runs (116 to 145 atoms): 409 to 775 s each on 32 vCPUs (AMD EPYC, Intel Xeon).", "rev-vdW-DF2 single point of a molecule in VASP, after a rough start in RPBE, 2 runs (10 to 29 atoms): 49 to 4,608 s each on 8 vCPUs (AMD EPYC).", "RPBE single point of a molecule in VASP, after a rough start in RPBE, 2 runs (10 to 29 atoms): 40 to 1,524 s each on 8 vCPUs (AMD EPYC).", "HSE06-D3(BJ) single point of a molecule in VASP, after a rough start in RPBE, 2 runs (10 to 29 atoms): 54 to 166 s each on 8 vCPUs (Intel Xeon).", "r²SCAN+rVV10 force constants by finite differences in VASP, 5 runs (116 to 145 atoms): 3,080 to 19,088 s each on 32 vCPUs (AMD EPYC, Intel Xeon).", "r²SCAN+rVV10 force constants by finite differences in VASP, 2 runs (10 to 29 atoms): 2,364 to 8,255 s each on 8 vCPUs (AMD EPYC, Intel Xeon)."]}